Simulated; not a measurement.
{"material": "amorphous Ho₂O₃ on InP", "family": "amorphous insulators on silicon, germanium and other cubic channels", "design": {"channel": "InP", "host": "Ho", "guest": null, "share": 0.4, "nitrogen": 0}, "what": "band alignment of amorphous Ho₂O₃ and InP(001), as the mean of 10 stacks", "method": "A stack is periodic, with two abrupt interfaces on InP(001), and has no native oxide, interlayer, hydrogen or fixed charge. Both of the channel's faces end in In. The insulator has just enough extra anions to take the electrons of the faces' cut bonds. The insulator was melted and quenched between the faces by the learned potential PET-MAD, with every mass set to 25 u, under restraints that keep the channel whole, its back bonds free of anions, the anions apart and the film unpolarised. Then r²SCAN relaxed it for up to about eight steps at one k-point, with the channel's inner planes held, and lined up the two sides by the potentials at their atoms. The insulator's edges are medians over 6 cells of the glass alone, which PET-MAD quenched and r²SCAN relaxed. They are from PBE0 with 1/ε∞ of exact exchange, in one snapshot of PET-MAD's zero-point and 300 K vibrations. The channel's edges are HSE06's at r²SCAN's lattice, with the valence edge raised as spin–orbit coupling raises r²SCAN's. The code is our DFT code, but for the channel's lattice and spin–orbit shift and the glass's ε∞, which are VASP's. The optical permittivity is from r²SCAN in VASP.", "check_against_measurements": {"summary": "This method failed its check, against internal photoemission from one group on 12 channels and photoemission from seven groups on silicon. Between channels, a change in the insulator's conduction edge over the channel's valence edge was 0.68 eV off (root mean square), where 0.5 was allowed and predicting no change gives 0.70. A change of insulator was 0.69 eV off for electrons, against 0.64, and 0.87 for holes, against 0.92. Without silica, both were about twice as far off as predicting no change. Against internal photoemission, the conduction edges of insulators other than silica lay 0.5 eV too low on silicon, on average, and 0.5 eV too high on germanium. Barriers for holes were 0.7 eV too high on average, and Al₂O₃'s and HfO₂'s on silicon 0.9 to 2.3 eV too high. Nine of the alloy channels weren't compared, SiGe among them. The channel's gap, which the barrier for electrons subtracts, is unchecked, as are the density, the permittivity and the bonds.", "properties": {}}, "known_limit": "Where our DFT code holds a lanthanide's 4f shell in the core, it uses pslibrary's PAW files with an added f projector. That projector was set by agreement with VASP, so a repeat in VASP isn't wholly independent.", "caveats": ["The potential feels no long-range field, and it sets where the ions near the interface end up, and so the interface's dipole. Melting eight pairs again in r²SCAN moved their mean barriers by up to 0.7 eV, and the standard errors leave that out.", "A stack has a gap if r²SCAN gives it over 0.3 eV at its one k-point. The others are averaged in, and the mean is unsound if they are the majority.", "The learned potential treated Ho as Y. DFT has Ho with its 4f shell in the core, so the edges leave out any 4f levels.", "By our own rule, a cell is partly crystallised if its cations' strongest Bragg peak is over half a perfect crystal's. Glassy ones have 0.15 to 0.4 of it, and some lie between.", "The hybrid's gaps of these glasses can miss those of real films by about 2 eV either way. Silica's is 9.9 eV against a measured 8.9 (Afanas'ev and Stesmans, 2000)."], "percent_of_stacks_with_a_gap": 100.0, "channel_gap_ev": 1.329, "values": {"electron_barrier_ev": 1.942, "hole_barrier_ev": 1.973, "insulator_gap_ev": 5.244, "density_g_cm3": 8.359, "optical_permittivity": 3.783}, "standard_errors_of_sampling": {"electron_barrier_ev": 0.096, "hole_barrier_ev": 0.087, "insulator_gap_ev": 0.078, "density_g_cm3": 0.037, "optical_permittivity": 0.019}, "standard_deviation_between_stacks_ev": 0.259, "with_the_glass_edges_from": {"r2scan": {"electron_barrier_ev": 1.31, "hole_barrier_ev": 0.969}, "hse06": {"electron_barrier_ev": 1.662, "hole_barrier_ev": 1.621}, "dielectric_dependent_pbe0_at_rest": {"electron_barrier_ev": 2.05, "hole_barrier_ev": 2.089}}, "partly_crystallised_but_counted_with_the_rest": {"stacks": "2 of 10", "cells_of_the_glass": "0 of 6"}, "definitions": "The barrier for holes is the channel's valence edge less the insulator's, and that for electrons is the insulator's conduction edge less the channel's. By our own rule, the glass's valence edge passes over one filled level for every 20 anions, which in oxides usually puts it 0.2 to 0.7 eV under the highest, and with nitrogen can put it further. Its conduction edge passes over up to as many empty levels that are spread over fewer than ten atoms.", "run_times": ["r²SCAN and HSE06 on the channel's crystal in our DFT code (8 atoms): 28 s on 16 vCPUs (AMD EPYC).", "melt, quench and vibrations of the glass with PET-MAD, 6 runs (95 atoms): 888 to 1,069 s each on 4 vCPUs (Intel Xeon).", "r²SCAN relaxation of the glass in our DFT code, 6 runs (95 atoms): 86 to 418 s each on 16 vCPUs (AMD EPYC).", "levels of the glass in our DFT code, once with HSE06 and twice with dielectric-dependent PBE0, 6 runs (95 atoms): 182 to 625 s each on 16 vCPUs (AMD EPYC, Intel Xeon).", "melt and quench of the insulator on the channel with PET-MAD, 10 runs (235 atoms): 545 to 1,820 s each on 16 vCPUs (AMD EPYC, Intel Xeon).", "r²SCAN relaxation of the stack in our DFT code, 10 runs (235 atoms): 311 to 745 s each on 16 vCPUs (AMD EPYC, Intel Xeon)."]}